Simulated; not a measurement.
{"formula": "NaC3O3N3H3Cl", "space_group": "P6_3/mmc", "property": "Bader charges", "method": {"name": "r²SCAN, with Bader's analysis of the density", "program": "our DFT code", "known_error": "In our tests on over 100 crystals, our DFT code's and VASP's mean charges of an element differed by 0.01 e in the median, and by about 0.3 e at most, in perchlorates, where our DFT code's match a calculation with all the electrons."}, "notes": ["A Bader charge is not an oxidation state: in a salt it's usually smaller, and in an alloy it also counts how the atoms share the space.", "Our own script averages the atoms' charges, and gives any maximum of the density on a bond between two like atoms of a non-metal or metalloid to those atoms.", "The remaining notes are on the crystal's structure and ground state.", "The gap in r²SCAN is typically 20 to 30% too narrow, by our tests."], "values": {"mean_charges_e": {"Na": 0.92, "C": 2.04, "O": -1.28, "N": -1.34, "H": 0.52, "Cl": -0.76}, "mean_basin_volumes_Å3": {"Na": 8.8, "C": 4.0, "O": 19.8, "N": 13.6, "H": 2.4, "Cl": 33.9}}, "structure": {"cell": {"a": 7.673, "c": 6.352}, "sites": [["Na", "2a", 0, 0, 0], ["C", "6h", 0.7718, 0.5436, 0.25], ["O", "6h", 0.8641, 0.7282, 0.25], ["N", "6h", 0.5663, 0.1326, 0.25], ["H", "6h", 0.4883, 0.9766, 0.25], ["Cl", "2c", "1/3", "2/3", 0.25]], "relaxed_in": "r²SCAN", "starting_structure": "a measured one from the Crystallography Open Database"}, "ground_state": {"method": "r²SCAN", "program": "our DFT code", "energy_above_hull_meV_per_atom": 0, "magnetic_order": "none"}, "run_times": {"this_property": ["Our DFT code, r²SCAN single point with Bader charges (28 atoms, 150 k-points): 29 s on 4 vCPUs (AMD EPYC)."]}}